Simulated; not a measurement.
{"formula": "Sr2Pd6Sb3", "space_group": "P-62m", "property": "electric field gradients and quadrupole couplings", "method": {"name": "r²SCAN", "program": "our DFT code", "known_error": "In our tests on 74 crystals, 83 quadrupole couplings of various elements lay typically 10% from the measured ones, and within 25% four times in five, though small ones can be far off."}, "notes": ["The gradients are for atoms at rest. Vzz is the tensor's principal value of largest size. A coupling is the size of eQVzz/h, for the isotope's tabulated quadrupole moment Q (Stone, IAEA, INDC(NDS)-0833, 2021). A site's number counts its element's sites in the structure's order.", "Spin–orbit coupling is left out, which can move the gradients at and beside Sb. In our tests it moved some heavy elements' by next to nothing, and Bi's in Bi₂Se₃ by over half."], "caution": "Some of these results are doubtful; see the notes after them.", "values": {"sites": {"Sr": {"Vzz_1e21_V_per_m2": 1.54, "asymmetry": 0.0, "isotope": "87Sr", "quadrupole_coupling_size_MHz": 11.3, "highest_NQR_line_MHz": 1.89}, "Pd1": {"Vzz_1e21_V_per_m2": 5.21, "asymmetry": 0.23, "isotope": "105Pd", "quadrupole_coupling_size_MHz": 83.2, "highest_NQR_line_MHz": 24.7}, "Pd2": {"Vzz_1e21_V_per_m2": 0.8, "asymmetry": 0.11, "isotope": "105Pd", "quadrupole_coupling_size_MHz": 12.8, "highest_NQR_line_MHz": 3.83}, "Sb": {"Vzz_1e21_V_per_m2": -4.21, "asymmetry": 0.28, "Vzz_axis": "at right angles to c", "isotope": "121Sb", "quadrupole_coupling_size_MHz": 55.3, "highest_NQR_line_MHz": 16.3}}}, "structure": {"cell": {"a": 7.803, "c": 4.598}, "sites": [["Sr", "2c", "1/3", "2/3", 0], ["Pd", "3f", 0.2018, 0, 0], ["Pd", "3g", 0.7064, 0, 0.5], ["Sb", "3g", 0.3667, 0, 0.5]], "relaxed_in": "r²SCAN", "starting_structure": "a calculated one from the Alexandria database"}, "ground_state": {"method": "r²SCAN", "program": "our DFT code", "energy_above_hull_meV_per_atom": 58, "magnetic_order": "none"}, "notes_on_the_results": {"notes": ["By Löwdin's projections, Sb's p orbital along the axis of Vzz holds 1.20 electrons, and the two across it 1.16 each on average. These counts move charge from anions to cations, so they compare only between sites with like neighbours, and to about 0.03 electron. In our tests an imbalance of under 0.2 electron followed the gradient poorly.", "The gradient at Pd1 and Pd2 is what is left of large parts that cancel. In our repeats of gradients over 0.3 × 10²¹ V/m² that passed our other checks, our DFT code's and VASP's sizes differed by over a quarter at 3 of 36 sites of Pd and 12 of 55 of Pt.", "At Sr, Pd1 and Pd2, a coarser mesh of k-points may change the gradient by up to a quarter, or by 0.04 × 10²¹ V/m² where it is small."]}, "run_times": {"this_property": ["Our DFT code, r²SCAN single point with electric field gradients, 2 runs (11 atoms): 55 s (539 k-points) and 82 s (896 k-points) on 4 vCPUs (Intel Xeon).", "Our DFT code, r²SCAN single point (11 atoms, 539 k-points): 80 s on 4 vCPUs (Intel Xeon).", "Together these used 14 vCPU-minutes."]}}